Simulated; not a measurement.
{"formula": "CrPd4Au2", "space_group": "P1", "property": "magnetic ground state among collinear orders", "method": {"name": "r²SCAN", "program": "dft", "known_error": "On metals of V to Ni other than oxides and halides in our tests, it told rightly whether a magnet has a net moment or is an antiferromagnet in 82 of 96, made strong magnets' net moments 14% too large on average, and gave moments to 13 of 22 that have no magnetic order. Its competing phases and elements may have used any of our builds. Put on one zero, their energies agreed within 0.13 meV per atom in nine of ten, but about one magnetic run in fifty ended in another state."}, "notes": ["The moments are spins alone, and a site's is that within a sphere whose radius is about 0.4 of its atom's shortest bond.", "A label such as Cr1 counts that element's sites, in the structure's order.", "The values with spin–orbit coupling rest on a further run, with no atom moved and the spins started along c. All the others leave it out.", "r²SCAN puts the magnetic metals Cr, Fe and Co too low in energy beside many of their compounds, so one that has been made can seem unstable, most of all where that element is among its competing phases.", "Plain r²SCAN's moments in the antiferromagnetic metals that we tested were about right where the measured ones are large, but 1 to 2 μB too high where those are about 2 μB or less. Plain r²SCAN also gives moments, small or large, to many metals that have no magnetic order."], "caution": "Some of these results are doubtful; see the notes after them.", "values": {"magnetic_order": "antiferromagnetic", "kind_of_order_is_decided_in_this_method": true, "net_moment_μB_per_formula_unit": 0.0, "site_moments_μB": {"Cr1": [3.48, -3.48], "Cr2": [3.47, -3.47], "Pd1": [0.04, -0.04], "Pd4": [0.04, -0.04], "Pd7": [0.08, -0.08], "Au4": [0.03, -0.03]}, "with_spin_orbit": {"sizes_of_spin_moments_μB": {"Cr": 3.48}}, "without_it_on_the_same_k_points": {"sizes_of_spin_moments_μB": {"Cr": 3.48}}, "list_of_orders": [{"order": "the ground state's order (spins opposed in all of the Cr1–Cr2 pairs at 3.01 Å, none at 4.69 Å, all at 4.82 Å and none at 5.52 Å)", "energy_meV_per_magnetic_atom": -67}, {"order": "spins opposed in all of the Cr1–Cr2 pairs at 3.01 Å, all at 4.69 Å, all at 4.82 Å and none at 5.52 Å", "energy_meV_per_magnetic_atom": -59}, {"order": "spins opposed in all of the Cr1–Cr2 pairs at 3.01 Å, all at 4.69 Å, all at 4.82 Å and all at 5.52 Å", "energy_meV_per_magnetic_atom": -44}, {"order": "spins opposed in all of the Cr1–Cr2 pairs at 3.01 Å, none at 4.69 Å, all at 4.82 Å and all at 5.52 Å", "energy_meV_per_magnetic_atom": -41}, {"order": "parallel spins", "energy_meV_per_magnetic_atom": 0}]}, "structure": {"cell": {"a": 5.594, "b": 6.324, "c": 6.879, "alpha": 111.88, "beta": 91.1, "gamma": 103.12}, "sites": [["Cr", "1a", 0, 0, 0], ["Cr", "1a", 0.2911, 0.138, 0.702], ["Pd", "1a", 0.0756, 0.2769, 0.422], ["Pd", "1a", 0.2172, 0.8543, 0.2863], ["Pd", "1a", 0.3518, 0.4107, 0.1294], ["Pd", "1a", 0.577, 0.2802, 0.4262], ["Pd", "1a", 0.6459, 0.5633, 0.8539], ["Pd", "1a", 0.7933, 0.1352, 0.7135], ["Pd", "1a", 0.8603, 0.4196, 0.1401], ["Pd", "1a", 0.9401, 0.715, 0.5758], ["Au", "1a", 0.1401, 0.5613, 0.8556], ["Au", "1a", 0.4335, 0.7031, 0.565], ["Au", "1a", 0.4986, 0.9978, 0.9959], ["Au", "1a", 0.7211, 0.85, 0.2832]], "relaxed_in": "r²SCAN", "starting_structure": "a calculated one from the Alexandria database"}, "ground_state": {"method": "r²SCAN", "program": "dft", "energy_above_hull_meV_per_atom": 29}, "notes_on_the_results": {"notes": ["By their coarse meshes of k-points, the list's energies can be several meV off.", "Spins are opposed in all of the Cr1–Cr2 pairs at 2.90 Å. The spins form (0 1 −1) layers 2.4 to 3.0 Å apart, two up and two down.", "This is the lowest state found from 16 collinear starts. The list's distances and energies, per Cr, are from rougher runs with fewer k-points, on the structure relaxed from parallel spins. With the two compared states relaxed and with the full k-points, this state lies 73 meV per Cr below parallel spins. The list leaves out further states, from −40 up."]}}